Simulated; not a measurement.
{"step": "CH2CHCHC* → CHCHCHC* + H*", "face": "NbSi₂(10-12)", "about": "Part of a network of reactions for the thermal atomic layer deposition of NbSi2 on itself. The slab was cut from the crystal at rev-vdW-DF2's lattice (a = 4.810, c = 6.607 Å), and is 7.6 Å thick, with its lowest 52% of atoms held and Si outermost. In rev-vdW-DF2 it had the lowest surface energy, by only 1 to 3%, of 24 endings of 6 low-index faces that aren't polar, each in its smallest cell, at chemical potentials midway between those of the film's equilibria with its two neighbouring solids. In rev-vdW-DF2's tests of this slab with Cl, CO and an adatom, a finer k-mesh than the energies' moved an energy of adsorption by up to 0.006 eV (0.5%), a wider cell (where the site was the same) by 0.01 eV (1.0%), and more held layers by 0.03 eV (2.5%), where the percentages are of those energies' mean size.", "method": "Plane-wave PAW DFT in our DFT code. rev-vdW-DF2 made the structures and vibrations, from starts that learned potentials proposed, and r²SCAN+rVV10, optB88-vdW and RPBE are single points on those structures. optB88-vdW is close kin to rev-vdW-DF2, so their agreement shows little, and RPBE has no dispersion, so it binds large fragments too weakly. A star marks what is adsorbed. Each fragment is alone in its cell on a clean face, where a film that grows is crowded and rough. Energies are electronic, with no zero-point energy unless they say so. The slab is Nb27Si60, with its lowest 45 atoms held, in a cell of 1.53 nm² by 25 Å, with a dipole correction. Its k-mesh is 2×2 shifted for structures and 3×3 shifted for energies, which are extrapolated from a Gaussian smearing of 0.2 eV. Each energy had a search for lower electronic states. rev-vdW-DF2's also tested for a magnet, and the other methods have spin only where it found one. Wavenumbers are with the slab held still, so by the reduced mass the stretch of a bond to one of its atoms is too low, by up to about half where that atom is much the lighter. Reactants and products are each at their lowest found, and apart, from runs that aren't among those timed here. Atoms count as bonded within 1.22 times the sum of their covalent radii plus 0.1 Å, and hollows of different stacking aren't told apart.", "search": "The learned potential PET-MAD began 18 scans and 40 guesses with the bonds half made, and refined the lowest, which it also tried at 24 other places. Another learned potential climbed from 32 copies of the lowest tops. DFT tried 1 of the lowest paths, and a lower one may exist. Moves between sites and conformers are taken to be faster than the step. One calculator jumped between all these structures, which is the likely cause of any warning on its trajectory's energy.", "known_errors": ["Against 15 barriers of small molecules on Ru, Rh, Ir and NiAl, derived from measurements (three are those of functionals that match molecular beams, one of them RPBE), the mean absolute error was 0.41 eV (46% of the mean size) in rev-vdW-DF2, 0.50 (55%) in r²SCAN+rVV10, 0.35 (39%) in optB88-vdW and 0.16 (18%) in RPBE. On average rev-vdW-DF2 put the 7 from the gas 0.56 eV (77%) too low, the 5 splittings on the surface 0.29 eV (31%) too low and the 3 recombinations 0.28 eV (22%) too high. In rev-vdW-DF2, 29 differences between them of over 0.2 eV (0.87 on average) were 58% off, and 86% had the right sign. So rev-vdW-DF2 missed our pass mark (0.2 eV and 25%, with differences under 50% off and 85% right in sign). RPBE met it. Trends between faces are barely tested. No measured case had a halogen, a precursor or a large ligand, or was on Mo or a silicide.", "A random 162 steps were searched again on PET-MAD alone, about three times as hard and from another seed. In rev-vdW-DF2 its top was over 0.1 eV lower (about 14% of a typical barrier) in 24, and that much higher in 11. Only 10 of the lower ones were converged saddles that lead to the products, and those were at most 0.5 eV lower.", "As a test of the program alone, VASP made r²SCAN+rVV10 single points on the same structures for 1099 steps of smaller fragments without spin. Its barriers differed from our DFT code's by a mean 0.004 eV (0.6% of their mean size), and by at most 0.03."], "outcome": "The top is a saddle that was converged on DFT's forces, with a negative curvature along its mode. DFT relaxations from its two sides gave the structures before and after it. Those could stop at 0.05 eV/Å, so either may be a shelf and no true minimum.", "top_above_the_reactants_eV": {"rev-vdW-DF2": 0.79, "r²SCAN+rVV10": 0.79, "optB88-vdW": 0.78, "RPBE": 0.76, "range": "0.03 eV, 4% of their mean size (0.01 eV without RPBE)"}, "reaction_energy_eV": {"rev-vdW-DF2": -0.45, "r²SCAN+rVV10": -0.55, "optB88-vdW": -0.42, "RPBE": -0.31, "range": "0.24 eV, 55% of their mean size (0.13 eV without RPBE)", "signs": "agree"}, "rates": {"about": "By transition-state theory, at kT/h over the highest in free energy of the top and the two sides, with no tunnelling, diffusion or count of equivalent paths. Where two fragments meet, a constant is per site, and is to be multiplied by both coverages. The adsorbate's atoms vibrate harmonically on a rigid slab, with imaginary modes and those under 50 cm⁻¹ raised to that, which understates the entropy of what is loosely bound.", "°C": [200, 300, 400], "forward": {"rev-vdW-DF2_zero_point_change_to_the_top_eV": -0.16, "rev-vdW-DF2_prefactor_over_the_top_at_300_°C_per_s": "9.8e+12", "log10_rate_constant_per_s": {"rev-vdW-DF2": [6.3, 7.5, 8.4], "r²SCAN+rVV10": [6.2, 7.4, 8.3], "optB88-vdW": [6.3, 7.5, 8.4], "RPBE": [6.6, 7.8, 8.6], "range": [0.4, 0.4, 0.3], "range_without_RPBE": [0.1, 0.1, 0.1]}}, "backward": {"rev-vdW-DF2_zero_point_change_to_the_top_eV": -0.07, "rev-vdW-DF2_prefactor_over_the_top_at_300_°C_per_s": "2.2e+13", "log10_rate_constant_per_s": {"rev-vdW-DF2": [0.9, 3.1, 4.7], "r²SCAN+rVV10": [-0.4, 2.1, 3.8], "optB88-vdW": [1.2, 3.4, 5.0], "RPBE": [2.6, 4.5, 5.9], "range": [3.0, 2.4, 2.1], "range_without_RPBE": [1.6, 1.3, 1.2]}}}, "in_rev-vdW-DF2": {"apart": {"CH2CHCHC*": "C to 2 Nb and 1 Si; C to 1 Nb (×2); C to 1 Si", "CHCHCHC*": "C to 1 Nb and 2 Si; C to 1 Nb (×2); C to 1 Nb and 1 Si", "H*": "H to 1 Nb and 1 Si"}, "along_the_path": {"before": {"eV_against_the_top_on_the_structures_mesh": -0.6, "parting_C6–H7_Å": 1.15, "bonded": "C to 1 Nb and 2 Si; C to 1 Nb and 1 Si; H to 1 Nb"}, "top": {"eV_against_the_top_on_the_structures_mesh": 0.0, "parting_C6–H7_Å": 1.72, "bonded": "C to 1 Nb and 2 Si; C to 1 Nb and 1 Si; H to 1 Nb"}, "after": {"eV_against_the_top_on_the_structures_mesh": -0.88, "parting_C6–H7_Å": 3.03, "bonded": "C to 1 Nb and 2 Si; C to 1 Nb (×2); C to 1 Nb and 1 Si; H to 1 Nb and 1 Si"}}, "at_the_top": {"bonds_to_the_slab_Å": {"C1–Si(s)": [1.85, 1.9], "C1–Nb(s)": [2.34], "C6–Si(s)": [1.9], "C6–Nb(s)": [2.53], "H7–Nb(s)": [1.87]}, "own_bonds_Å": {"C1–C2": 1.46, "C2–H3": 1.1, "C2–C4": 1.36, "C4–H5": 1.09, "C4–C6": 1.47, "C6–H8": 1.1}, "bader_charge_e": -2.61, "bader_charges_e": {"C1": -1.64, "C2": -0.01, "H3": 0.02, "C4": -0.01, "H5": 0.02, "C6": -0.84, "H7": -0.19, "H8": 0.03}, "work_function_eV": {"clean": 4.98, "with_it": 4.72}, "d_band_centre_of_the_bonded_atoms_when_clean_eV": 0.6, "largest_move_of_a_slab_atom_Å": 0.52, "wavenumbers_cm-1": "992i 149 225 250 316 380 419 504 517 621 729 769 887 925 952 1120 1210 1258 1377 1509 1556 2965 3004 3041", "structure_Å": "C1 0.00 0.00 0.34; C2 0.57 -0.39 1.62; H3 -0.10 -0.33 2.49; C4 1.83 -0.84 1.89; H5 2.03 -1.07 2.94; C6 2.93 -1.17 0.97; H7 2.13 -2.63 0.56; H8 3.77 -1.57 1.55; Nb(s) -0.19 -1.33 -1.58; Si(s) 0.78 1.32 -0.69; Si(s) -1.89 0.01 0.08; Nb(s) 2.87 -2.54 -1.15; Si(s) 3.64 0.00 -0.34"}}, "run_times": ["a search for a fragment's poses with the learned potential PET-MAD (95 atoms): 374 s on 16 vCPUs (AMD EPYC).", "a search for a step's saddles with the learned potential PET-MAD (95 atoms): 1,155 s on 16 vCPUs (Intel Xeon).", "rev-vdW-DF2 search for a saddle and its ends in our DFT code, with the learned potential PET-MAD choosing the steps (95 atoms): 412 s on 16 vCPUs (AMD EPYC).", "rev-vdW-DF2 relaxation of a slab in our DFT code (87 atoms): 33 s on 16 vCPUs (AMD EPYC).", "rev-vdW-DF2 single point on a slab in our DFT code, with a search for lower electronic states, 3 runs (87 to 95 atoms): 16 to 202 s each on 16 vCPUs (AMD EPYC).", "r²SCAN+rVV10 single point on a slab in our DFT code, with a search for lower electronic states, 2 runs (87 to 95 atoms): 89 to 138 s each on 16 vCPUs (AMD EPYC).", "optB88-vdW single point on a slab in our DFT code, with a search for lower electronic states, 2 runs (87 to 95 atoms): 48 to 87 s each on 16 vCPUs (AMD EPYC, Intel Xeon).", "RPBE single point on a slab in our DFT code, with a search for lower electronic states, 2 runs (87 to 95 atoms): 24 to 59 s each on 16 vCPUs (AMD EPYC, Intel Xeon).", "searches for saddles and their ends with a learned potential, and not DFT (95 atoms): 30 s on one shared H100.", "rev-vdW-DF2 force constants of an adsorbate by finite differences in our DFT code, 2 runs (95 atoms): 355 to 462 s each on 16 vCPUs (AMD EPYC)."]}